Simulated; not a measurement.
{"formula": "MoSe2", "space_group": "P6_3/mmc", "property": "Seebeck coefficient against doping and temperature", "of": {"carriers": "holes"}, "method": {"name": "Boltzmann equation at a constant relaxation time, on r²SCAN's bands with spin–orbit coupling and without rVV10", "program": "The DFT code and BoltzTraP2 26.3.1", "known_error": "In our only tests with gaps over 1 eV in r²SCAN, on three oxides and TiCoSb, whose gaps reach 2.2 eV, it fell short of all 14 measured coefficients, typically by a third. Our checks add no k-points between the lines that a note describes, so a value can occasionally be off by several times what they show, above all where many bands cross near an edge, as in a supercell."}, "notes": ["Each mass is that of one parabolic band with as many holes and the same conductivity or Seebeck coefficient. Those are of the holes alone, and count the undoped crystal's own among them.", "The values without an axis are for grains of all orientations side by side.", "While one sign of carrier conducts, the coefficient depends on how the relaxation time changes with energy, and not on its length. The second set of values has scattering in proportion to the density of states, which in doped crystals missed measurements by more, nearly always falling short, and sometimes had the wrong sign.", "Doping only moves the Fermi level in the static crystal's bands, which is crude at 10²¹ per cm³. Phonon drag and polarons are left out, and whether the crystal can be so doped or so heated isn't calculated.", "The remaining notes are on the crystal's structure and ground state.", "A real form can lie above another if it is made at high pressure or temperature. DFT can also misrank two forms, as r²SCAN puts rutile above anatase, and hcp Co above bcc."], "caution": "Some of these results are doubtful; see the notes after them.", "values": {"net_doping_per_cm3": [1e+18, 1e+19, 1e+20, 1e+21], "seebeck_coefficient_microvolt_per_K": {"300 K": [489, 293, 120, 47], "600 K": [584, 387, 200, 87], "900 K": [503, 452, 264, 124]}, "seebeck_coefficient_with_scattering_by_density_of_states_microvolt_per_K": {"300 K": [444, 250, 87, -4], "600 K": [531, 334, 148, 10], "900 K": [548, 381, 189, 32]}, "seebeck_coefficient_by_axis_microvolt_per_K": {"a": {"300 K": [489, 293, 120, 54], "600 K": [585, 388, 202, 96], "900 K": [517, 458, 271, 135]}, "c": {"300 K": [489, 293, 122, null], "600 K": [582, 384, 196, 60], "900 K": [472, 436, 246, 92]}}, "conductivity_over_relaxation_time_1e18_per_ohm_m_s": {"300 K": [0.029, 0.29, 2.9, 27], "600 K": [0.029, 0.29, 2.9, 26], "900 K": [0.034, 0.28, 2.8, 25]}, "conductivity_over_relaxation_time_by_axis_1e18_per_ohm_m_s": {"a": {"300 K": [0.03, 0.3, 3.0, 30], "600 K": [0.03, 0.3, 3.0, 29], "900 K": [0.035, 0.29, 2.9, 28]}, "c": {"300 K": [0.027, 0.27, 2.7, null], "600 K": [0.027, 0.27, 2.7, 21], "900 K": [0.031, 0.25, 2.5, 18]}}, "undoped_seebeck_coefficient_microvolt_per_K": {"600 K": -146, "900 K": -62}, "undoped_seebeck_coefficient_with_scattering_by_density_of_states_microvolt_per_K": {"600 K": 640, "900 K": 466}, "undoped_seebeck_coefficient_by_axis_microvolt_per_K": {"a": {"600 K": -124, "900 K": -34}, "c": {"600 K": null, "900 K": null}}, "undoped_conductivity_over_relaxation_time_1e18_per_ohm_m_s": {"600 K": 0.00033, "900 K": 0.019}, "undoped_conductivity_over_relaxation_time_by_axis_1e18_per_ohm_m_s": {"a": {"600 K": 0.00033, "900 K": 0.019}, "c": {"600 K": 0.00032, "900 K": 0.018}}, "undoped_carriers_of_each_sign_per_cm3": {"600 K": 5300000000000000.0, "900 K": 3.4e+17}, "fermi_level_below_the_valence_band_top_eV": {"300 K": [-0.08, -0.02, 0.07, 0.33], "600 K": [-0.22, -0.1, 0.04, 0.31], "900 K": [-0.37, -0.2, -0.01, 0.28]}, "conductivity_mass_in_electron_masses": {"300 K": [0.96, 0.96, 0.97, 1.0], "600 K": [0.98, 0.98, 0.98, 1.1], "900 K": [1.0, 1.0, 1.0, 1.1]}, "seebeck_mass_in_electron_masses": {"300 K": [0.96, 0.96, 0.98, 1.6], "600 K": [1.0, 1.0, 1.0, 1.5], "900 K": [1.1, 1.1, 1.2, 1.6]}, "highest_power_factor_over_relaxation_time_1e10_W_per_m_K2_s": {"300 K": 5.9, "600 K": 20, "900 K": 39}, "doping_at_that_power_factor_per_cm3": {"300 K": 1e+21, "600 K": 1e+21, "900 K": 1e+21}, "seebeck_coefficient_at_that_power_factor_microvolt_per_K": {"300 K": 47, "600 K": 87, "900 K": 124}, "with_a_coefficient_of_at_least_100_microvolt_per_K": {"highest_power_factor_over_relaxation_time_1e10_W_per_m_K2_s": {"300 K": 4.2, "600 K": 16}, "doping_at_that_power_factor_per_cm3": {"300 K": 9e+19, "600 K": 6e+20}, "seebeck_coefficient_at_that_power_factor_microvolt_per_K": {"300 K": 128, "600 K": 101}}, "gap_of_these_bands_eV": 1.07}, "structure": {"cell": {"a": 3.309, "c": 13.224}, "sites": [["Mo", "2b", 0, 0, 0.25], ["Se", "4f", "1/3", "2/3", 0.1248]], "relaxed_in": "r²SCAN+rVV10", "starting_structure": "a calculated one from the Materials Project"}, "ground_state": {"method": "r²SCAN+rVV10", "program": "dft", "energy_above_hull_meV_per_atom": 6, "magnetic_order": "none"}, "notes_on_the_results": {"notes": ["The undoped crystal's own electrons and holes change the coefficient by 10 μV/K or more up to 10¹⁸ per cm³ at 900 K, and the second set's often at heavier doping and lower temperature too. Those values hang on the gap, and on giving electrons and holes the same relaxation time. r²SCAN usually makes a gap too narrow. HSE06 gives these bands a gap of 1.46 eV.", "The bands have a gap of 1.07 eV, against a gap of 1.08 eV without spin–orbit coupling.", "The sums count the calculated bands' states within 1.2 eV of the band edges, with BoltzTraP2's limit on the Fermi function's argument (fd._FD_XMAX) set to 60. For the second set, our script finds the mean squared velocity at each energy in bins of 0.005 meV, on up to eight randomly shifted k-meshes.", "BoltzTraP2 interpolated the bands from 315 k-points that symmetry leaves distinct, and misses further points near the edges by about 1 meV. The crystal's lattice planes lie up to 13.2 Å apart, so each k-point near a band edge was put on a line of 12 across the zone, at right angles to those planes. As a check, the sums were repeated with lines of half as many, and with a Fourier series that is smoother from one line to the next, each time with other random shifts. That changes the given tables of Seebeck coefficients and conductivities by 5% or less, with a coefficient's size taken as at least 86 μV/K and at most 500. Any that it changes by over 5%, or doesn't give, is null, as is an axis's coefficient wherever its conductivity is. So is any mass or power factor that rests on one, or itself changes by over 10%, or whose best doping isn't settled.", "The undoped values hang on the gap, and the coefficient above all on the assumption that electrons and holes have the same relaxation time. At 600 and 900 K the two sets disagree even in its sign, so the bands alone don't settle it. At 600 K they hold only for a perfect crystal, since a real one's defects can outnumber so few carriers. At 300 K so few carriers cross the gap that they aren't given.", "The highest power factor is sought among the dopings of 10¹⁷ to 10²¹ per cm³ that give the coefficient the carriers' own sign, and leave the Fermi level within 0.5 eV of the gap. At 300, 600 and 900 K it is still rising at one of those limits. At 300 and 600 K its coefficient is under 100 μV/K in size, so the carriers' own conduction of heat would leave a poor thermoelectric.", "The remaining notes are on the crystal's structure and ground state.", "The crystal lies 6 meV per atom above another structure of this formula, one from the Materials Project in space group R3m.", "At its size, the gap in r²SCAN+rVV10 is typically 20 to 40% too narrow, by our tests, and can be under half the real one."]}, "run_times": {"this_property": ["r²SCAN single point, 2 runs (6 atoms): 4 s (98 k-points) and 5 s (363 k-points) on 4 vCPUs (Intel Xeon).", "r²SCAN single point with band energies, 3 runs (6 atoms, 98 k-points): from 3 s (bands at 22 k-points) to 7 s (bands at 70 k-points) on 4 vCPUs (Intel Xeon 6975P-C), summing to 13 s.", "r²SCAN+SOC single point with band energies, 4 runs (6 atoms, 98 k-points): from 8 s (bands at 10 k-points) to 2.3 min (bands at 204 k-points) on 4 vCPUs (Intel Xeon), summing to 3.2 min.", "BoltzTraP2, band interpolation and Boltzmann transport, 3 runs (6 atoms, 8 bands): from 14 s (198 irreducible k-points) to 18 s (315 irreducible k-points) on 4 vCPUs (AMD EPYC), summing to 50 s.", "Together these used 18 vCPU-minutes."]}}